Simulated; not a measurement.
{"formula": "Ba5IrBr5", "space_group": "C2/m", "property": "refractive index and optical absorption", "method": {"name": "r²SCAN+rVV10 by independent particles, moved to HSE06's gap, without excitons, local fields, phonons or spin–orbit coupling", "program": "dft", "known_error": "We have no test on magnets, and in our tests on 54 other crystals with direct gaps over 1.2 eV, it missed the refractive index measured below the gap by 3% on average."}, "notes": ["In a magnet one shift for all transitions is crude, and those within an ion's own shell, which colour many such crystals, are missing. Its magnetic order, with its orbitals, has less symmetry than the given structure, and so adds to any difference between polarisations. Domains, or warmth, would average that part out. If p, d or f levels of Ir form a band edge, spin–orbit coupling mixes them, which can brighten a weak or forbidden transition, though not one that parity forbids, and can shrink the spread between polarisations.", "Spin–orbit coupling, which is left out, may change the gap and this spectrum.", "The onsets share the error of HSE06's gap. We have no test on such magnets, and in our tests on 44 magnetic insulators of 3d metals HSE06 missed the measured gap by 0.7 eV on average.", "The remaining notes are on the crystal's structure and ground state.", "r²SCAN+rVV10 can choose the wrong magnetic order, or give one to a crystal that really has none."], "caution": "Some of these results are doubtful; see the notes after them.", "structure": {"cell": {"a": 15.113, "b": 6.557, "c": 9.282, "beta": 107.27}, "sites": [["Ba", "2a", 0, 0, 0], ["Ba", "4i", 0.3481, 0, 0.6883], ["Ba", "4i", 0.3629, 0, 0.1515], ["Ir", "2b", 0, 0.5, 0], ["Br", "2d", 0, 0.5, 0.5], ["Br", "4i", 0.177, 0, 0.844], ["Br", "4i", 0.1914, 0, 0.3331]], "relaxed_in": "r²SCAN+rVV10", "starting_structure": "a calculated one from the Alexandria database"}, "values": {"refractive_index_at_long_wavelengths": 2.72, "electronic_permittivity": 7.41, "refractive_index_at_589_nm": 2.29, "refractive_index_at_589_nm_by_polarisation": {"at 6° from b": 2.2, "at 8° from a": 2.34, "nearly perpendicular to the ab plane": 2.38}, "birefringence_at_long_wavelengths": 0.478, "birefringence_at_589_nm": 0.184, "abbe_number": null, "onset_of_direct_absorption_at_1_per_μm_eV": 0.63, "onset_above_band_gap_eV": 0.11, "onset_of_direct_absorption_at_10_per_μm_eV": 0.87, "direct_absorption_at_589_nm_per_μm": 9.9, "efficiency_of_an_ideal_solar_cell_0.5_μm_thick_by_direct_absorption_percent": 14.6}, "ground_state": {"method": "r²SCAN+rVV10", "program": "dft", "energy_above_hull_meV_per_atom": 37, "magnetic_order": "antiferromagnetic"}, "notes_on_the_results": {"notes": ["Every transition is moved up by 0.27 eV, which makes the least direct gap 0.61 eV, as in HSE06. The band gap in HSE06 is 0.52 eV, and without phonons nothing is absorbed between the two.", "The transition across r²SCAN+rVV10's least direct gap is weak: its Kane energy 2|p|²/m is 0.02 eV, as a mean over polarisations. No transition at that point up to 3.0 eV higher has a mean Kane energy of 1 eV.", "Some polarisation reaches 1 per μm at 0.61 eV, and at 0.74 eV all of them do, a spread of 0.13 eV. The first polarisation lies at 15° from c and the last at 37° from a, 67° apart.", "Up to 8 eV, the mean ε₂, smoothed by 0.1 eV, has peaks of 8.0 at 0.9 eV and 4.6 at 3.2 eV.", "Light of 589 nm lies above the direct gap, so the index there is the real part of a complex one, which we haven't tested and which can change fast with the wavelength. The mean index rises by 0.2334 from 656 to 486 nm, for an Abbe number of 5.5, which doesn't count, since the crystal absorbs at or near those wavelengths.", "Sunlight (AM1.5G) offers 66.1 mA/cm² above the band gap of 0.52 eV, of which a film 500 nm thick on a mirror, with no reflection at its front, absorbs 61.1 by direct transitions. With only the radiative loss of a perfect absorber with that gap, a film's efficiency would be 14.6%.", "Where absorption is strong near so narrow a direct gap, a small error in that gap changes the index greatly, even at long wavelengths. So the index, the permittivity and any birefringence may be far off.", "The remaining notes are on the crystal's structure and ground state.", "In its magnetic order, a distortion shifts atoms by up to 0.01 Å, which is averaged out in the structure that is given.", "In r²SCAN+rVV10, a gap as narrow as this crystal's is often half the real one, or less."]}, "run_times": {"this_property": ["HSE06 single point with band energies, 2 runs (22 atoms, 8 k-points, spin-polarised): 69 s (bands at 6 k-points) and 75 s (bands at 7 k-points) on 32 vCPUs (Intel Xeon).", "PBEsol+U single point (22 atoms, 4 k-points, spin-polarised): 11 s on 4 vCPUs (Intel Xeon).", "HSE06 single point (22 atoms, 8 k-points, spin-polarised): 33 s on 32 vCPUs (Intel Xeon).", "r²SCAN+rVV10 single point with independent-particle optics (22 atoms, 60 k-points, 308 bands, k·p interpolation between the k-points, spin-polarised): 8.3 min on 16 vCPUs (Intel Xeon).", "r²SCAN+rVV10 single point with independent-particle optics (22 atoms, 60 k-points, 1 k-point for the optics, 91 empty bands, spin-polarised): 3.4 min on 16 vCPUs (Intel Xeon).", "Together these used 4.7 vCPU-hours."]}}